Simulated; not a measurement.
{"formula": "C5H6LiN3O3", "space_group": "P2_1/c", "property": "electric field gradients and quadrupole couplings", "method": {"name": "r²SCAN+rVV10", "program": "dft", "known_error": "In our tests on 74 crystals, 83 quadrupole couplings of various elements lay typically 10% from the measured ones, and within 25% four times in five, though small ones can be far off."}, "notes": ["The gradients are for atoms at rest. Vzz is the tensor's principal value of largest size. A coupling is the size of eQVzz/h, for the isotope's tabulated quadrupole moment Q (Stone, IAEA, INDC(NDS)-0833, 2021). A site's number counts its element's sites in the structure's order.", "Our tests had no ²H, and no ¹⁴N in a molecule. Where water or a CH₃, NH₃ or NH₄ group turns, a measured coupling is an average, and can be far smaller.", "The remaining notes are on the crystal's structure and ground state.", "The gap in r²SCAN+rVV10 is typically 20 to 30% too narrow, by our tests."], "caution": "Some of these results are doubtful; see the notes after them.", "values": {"sites": {"Li": {"Vzz_1e21_V_per_m2": 0.138, "asymmetry": 0.45, "isotope": "7Li", "quadrupole_coupling_size_MHz": 0.134, "highest_NQR_line_MHz": 0.069}, "C1": {"Vzz_1e21_V_per_m2": 3.56, "asymmetry": 0.21}, "C2": {"Vzz_1e21_V_per_m2": 1.33, "asymmetry": 0.74}, "C3": {"Vzz_1e21_V_per_m2": -2.02, "asymmetry": 0.92}, "C4": {"Vzz_1e21_V_per_m2": 2.71, "asymmetry": 0.47}, "C5": {"Vzz_1e21_V_per_m2": 3.22, "asymmetry": 0.57}, "O1": {"Vzz_1e21_V_per_m2": -12.9, "asymmetry": 0.97, "isotope": "17O", "quadrupole_coupling_size_MHz": 7.97, "highest_NQR_line_MHz": 2.12}, "O2": {"Vzz_1e21_V_per_m2": -12.8, "asymmetry": 0.59, "isotope": "17O", "quadrupole_coupling_size_MHz": 7.94, "highest_NQR_line_MHz": 2.25}, "O3": {"Vzz_1e21_V_per_m2": -12.3, "asymmetry": 0.57, "isotope": "17O", "quadrupole_coupling_size_MHz": 7.61, "highest_NQR_line_MHz": 2.16}, "N1": {"Vzz_1e21_V_per_m2": -10.3, "asymmetry": 0.49, "Vzz_axis": "at 61° to its shortest bond (to C)", "isotope": "14N", "quadrupole_coupling_size_MHz": 5.11, "highest_NQR_line_MHz": 4.46}, "N2": {"Vzz_1e21_V_per_m2": -6.92, "asymmetry": 0.4, "Vzz_axis": "at 83° to the line to its nearest atom, an H", "isotope": "14N", "quadrupole_coupling_size_MHz": 3.42, "highest_NQR_line_MHz": 2.91}, "N3": {"Vzz_1e21_V_per_m2": -8.31, "asymmetry": 0.03, "Vzz_axis": "at 56° to its shortest bond (to C)", "isotope": "14N", "quadrupole_coupling_size_MHz": 4.11, "highest_NQR_line_MHz": 3.11}, "H1": {"Vzz_1e21_V_per_m2": 4.19, "asymmetry": 0.08, "isotope": "2H", "quadrupole_coupling_size_MHz": 0.29, "highest_NQR_line_MHz": 0.223}, "H2": {"Vzz_1e21_V_per_m2": 2.77, "asymmetry": 0.14, "isotope": "2H", "quadrupole_coupling_size_MHz": 0.192, "highest_NQR_line_MHz": 0.15}, "H3": {"Vzz_1e21_V_per_m2": 2.79, "asymmetry": 0.09, "isotope": "2H", "quadrupole_coupling_size_MHz": 0.193, "highest_NQR_line_MHz": 0.149}, "H4": {"Vzz_1e21_V_per_m2": 3.4, "asymmetry": 0.15, "isotope": "2H", "quadrupole_coupling_size_MHz": 0.235, "highest_NQR_line_MHz": 0.185}, "H5": {"Vzz_1e21_V_per_m2": 2.77, "asymmetry": 0.06, "isotope": "2H", "quadrupole_coupling_size_MHz": 0.191, "highest_NQR_line_MHz": 0.146}, "H6": {"Vzz_1e21_V_per_m2": 3.06, "asymmetry": 0.18, "isotope": "2H", "quadrupole_coupling_size_MHz": 0.211, "highest_NQR_line_MHz": 0.168}}}, "structure": {"cell": {"a": 14.225, "b": 3.459, "c": 13.005, "beta": 106.45}, "sites": [["Li", "4e", 0.0669, 0.105, 0.4407], ["C", "4e", 0.1624, 0.6446, 0.1479], ["C", "4e", 0.2465, 0.5359, 0.1052], ["C", "4e", 0.2907, 0.2113, 0.4618], ["C", "4e", 0.3475, 0.5777, 0.1635], ["C", "4e", 0.3886, 0.1737, 0.5189], ["O", "4e", 0.0604, 0.5936, 0.3522], ["O", "4e", 0.078, 0.5733, 0.088], ["O", "4e", 0.1805, 0.7022, 0.7397], ["N", "4e", 0.2211, 0.1068, 0.5065], ["N", "4e", 0.376, 0.7194, 0.2635], ["N", "4e", 0.4176, 0.033, 0.618], ["H", "4e", -0.0077, 0.6268, 0.3123], ["H", "4e", 0.1014, 0.6681, 0.3046], ["H", "4e", 0.2676, 0.1725, 0.8812], ["H", "4e", 0.3218, 0.6691, 0.791], ["H", "4e", 0.4455, 0.2605, 0.4827], ["H", "4e", 0.4472, 0.8021, 0.2964]], "relaxed_in": "r²SCAN+rVV10", "starting_structure": "a measured one from the Crystallography Open Database"}, "ground_state": {"method": "r²SCAN+rVV10", "program": "dft", "energy_above_hull_meV_per_atom": 141, "magnetic_order": "none"}, "notes_on_the_results": {"notes": ["By Löwdin's projections, N1's p orbital along the axis of Vzz holds 1.62 electrons, and the two across it 1.13 each on average; N2's p orbital along the axis of Vzz holds 1.65 electrons, and the two across it 1.29 each on average; N3's p orbital along the axis of Vzz holds 1.59 electrons, and the two across it 1.17 each on average. These counts move charge from anions to cations, so they compare only between sites with like neighbours, and to about 0.03 electron. In our tests such counts followed large changes of a gradient, but not always those of about 10%.", "Where the asymmetry is near 1, Vzz's sign and axis say little.", "The remaining notes are on the crystal's structure and ground state.", "Its volume ends 6% smaller than in the measured structure from which it began. The calculation leaves out thermal and zero-point expansion."]}, "run_times": {"this_property": ["r²SCAN+rVV10 single point with electric field gradients (72 atoms, 72 k-points): 24 s on 16 vCPUs (AMD EPYC).", "r²SCAN+rVV10 single point (72 atoms, 72 k-points): 43 s on 16 vCPUs (AMD EPYC).", "Together these used 18 vCPU-minutes."]}}